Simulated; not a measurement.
{"formula": "ZrBr", "space_group": "R-3m", "property": "plasma frequency and Fermi velocity", "method": {"name": "r²SCAN+rVV10", "program": "The DFT code and BoltzTraP2 26.3.1", "known_error": "In our tests on 28 metals, its plasma frequencies missed the measured ones by 13% in the median and were mostly too high, most of all in the magnets Fe and FeSn, at 1.7 and 2.6 times the measured."}, "notes": ["BoltzTraP2 interpolated the bands from 1587 irreducible k-points. The sums over the Fermi surface are at 300 K, without spin–orbit coupling. The plasma frequency is Drude's, unscreened. All electrons are taken to have one mean free path λ, which isn't calculated. Correlations that make electrons heavier are left out."], "caution": "Some of these results are doubtful; see the notes after them.", "values": {"plasma_frequency_eV": 0.52, "rms_fermi_velocity_1e5_m_per_s": 1.34, "resistivity_times_mean_free_path_1e-16_ohm_m2": 310, "lowest_plasma_frequency_eV": 0.08, "highest_plasma_frequency_eV": 0.63, "resistivity_times_mean_free_path_along_best_axis_1e-16_ohm_m2": 212, "resistivity_times_mean_free_path_along_worst_axis_1e-16_ohm_m2": null}, "structure": {"cell": {"a": 3.516, "c": 28.12}, "sites": [["Zr", "6c", 0, 0, 0.2082], ["Br", "6c", 0, 0, 0.3915]], "relaxed_in": "r²SCAN+rVV10", "starting_structure": "a calculated one from the Materials Project"}, "ground_state": {"method": "r²SCAN+rVV10", "program": "dft", "energy_above_hull_meV_per_atom": 0, "magnetic_order": "none"}, "notes_on_the_results": {"notes": ["The plasma frequency is 0.63 eV in the ab plane and 0.08 along c, with a root mean square of 0.52. On their own k-mesh, these sums have 0.14 states per eV and atom at the Fermi level.", "The resistivity times λ is 212 × 10⁻¹⁶ Ω m² in the ab plane and 4400 along c, with a harmonic mean of 310. A product of over 999 isn't given as a value, since it is only rough, and the k-mesh's noise can make it far too low.", "A plasma frequency under 0.2 eV may be mostly the k-mesh's noise.", "In this method it has few carriers, whose number rests on a slight overlap of the bands, so these figures are only rough.", "The remaining notes are on the crystal's structure and ground state.", "The crystal's relaxation began in space group C2/m with 4 atoms in the primitive cell, and ended within 0.03 Å of the higher symmetry of space group R-3m.", "The ground state's bands, in r²SCAN+rVV10, touch or overlap only slightly, and that functional can close a real gap."]}, "run_times": {"this_property": ["r²SCAN+rVV10 single point with band energies (4 atoms, 484 k-points, bands at 218 k-points): 17 s on 4 vCPUs (AMD EPYC).", "r²SCAN+rVV10 single point with band energies, 4 runs (4 atoms, 484 k-points): from 7 s (bands at 580 k-points) to 10 s (bands at 1,587 k-points) on 16 vCPUs (AMD EPYC), summing to 33 s.", "BoltzTraP2, band interpolation and Boltzmann transport, 3 runs (4 atoms, 3 bands): from 3 s (218 irreducible k-points) to 12 s (1,587 irreducible k-points) on 4 vCPUs (Intel Xeon), summing to 18 s.", "Together these used 11 vCPU-minutes."]}}